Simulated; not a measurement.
{"formula": "MoO3", "space_group": "Pc", "property": "Raman spectrum", "method": {"name": "harmonic modes at Γ, from force constants, Born charges and Raman tensors by perturbation theory in r²SCAN, with Placzek's formula for a powder's areas at 532 nm and 300 K, off resonance", "program": "The DFT code, with our own scripts for the modes, their symmetries and their areas", "known_error": "In our tests on 40 insulators, half of 110 measured Raman lines were met within 1.4%, and nine in ten within 7%; the line of largest area was the one that is measured strongest in 8 of 10 crystals (whose spectra we took from memory), and no efficiency was set against a measured one."}, "notes": ["Strongest means of largest area. Widths aren't calculated, and a narrow line may stand taller.", "Only a few kinds of bond are examined in naming a mode's motion, so it may also stretch others.", "Polar modes are given at their transverse frequencies, with only the Raman area that is scattered within about 15 cm⁻¹ of those. Their longitudinal and oblique waves scatter at other frequencies, and are left out of the lines, the total and the shares.", "Stability away from Γ wasn't calculated.", "The remaining notes are on the crystal's structure and ground state.", "The gap in r²SCAN is typically 20 to 30% too narrow, by our tests."], "caution": "Some of these results are doubtful; see the notes after them.", "values": {"lines_allowed_by_symmetry": 45, "strongest_line_cm-1": 796, "strongest_line_percent_of_area": 16, "strongest_line_efficiency_1e-9_per_cm_per_sr": 2600, "total_efficiency_1e-9_per_cm_per_sr": 16000, "lines": [{"frequency_cm-1": 62, "symmetry": "A″", "area_percent_of_strongest": 53, "kinetic_energy_and_motion": "O 96%"}, {"frequency_cm-1": 66, "symmetry": "A′", "area_percent_of_strongest": 44, "kinetic_energy_and_motion": "O 92%"}, {"frequency_cm-1": 84, "symmetry": "A″", "area_percent_of_strongest": "<1", "kinetic_energy_and_motion": "Mo 59%, O 41%"}, {"frequency_cm-1": 86, "symmetry": "A′", "area_percent_of_strongest": "<1", "kinetic_energy_and_motion": "Mo 70%, O 30%"}, {"frequency_cm-1": 111, "symmetry": "A″", "area_percent_of_strongest": "<1", "kinetic_energy_and_motion": "O 76%, Mo 24%"}, {"frequency_cm-1": 138, "symmetry": "A″", "area_percent_of_strongest": "<1", "kinetic_energy_and_motion": "Mo 87%"}, {"frequency_cm-1": 141, "symmetry": "A′", "area_percent_of_strongest": 16, "kinetic_energy_and_motion": "O 82%, Mo 18%"}, {"frequency_cm-1": 193, "symmetry": "A′", "area_percent_of_strongest": "<1", "kinetic_energy_and_motion": "O 54%, Mo 46%"}, {"frequency_cm-1": 209, "symmetry": "A″", "area_percent_of_strongest": "<1", "kinetic_energy_and_motion": "O 78%, Mo 22%"}, {"frequency_cm-1": 220, "symmetry": "A″", "area_percent_of_strongest": "<1", "kinetic_energy_and_motion": "O 57%, Mo 43%"}, {"frequency_cm-1": 230, "symmetry": "A″", "area_percent_of_strongest": 1, "kinetic_energy_and_motion": "Mo 51%, O 49%"}, {"frequency_cm-1": 237, "symmetry": "A′", "area_percent_of_strongest": 5, "kinetic_energy_and_motion": "Mo 52%, O 48%"}, {"frequency_cm-1": 248, "symmetry": "A′", "area_percent_of_strongest": "<1", "kinetic_energy_and_motion": "O 82%, Mo 18%"}, {"frequency_cm-1": 260, "symmetry": "A″", "area_percent_of_strongest": "<1", "kinetic_energy_and_motion": "O 73%, Mo 27%"}, {"frequency_cm-1": 268, "symmetry": "A′", "area_percent_of_strongest": "<1", "kinetic_energy_and_motion": "O 89%"}, {"frequency_cm-1": 291, "symmetry": "A′", "area_percent_of_strongest": 12, "kinetic_energy_and_motion": "O 64%, Mo 36%"}, {"frequency_cm-1": 292, "symmetry": "A″", "area_percent_of_strongest": 8, "kinetic_energy_and_motion": "O 91%"}, {"frequency_cm-1": 304, "symmetry": "A′", "area_percent_of_strongest": 8, "kinetic_energy_and_motion": "O 84%, Mo 16%"}, {"frequency_cm-1": 320, "symmetry": "A″", "area_percent_of_strongest": 9, "kinetic_energy_and_motion": "O 87%"}, {"frequency_cm-1": 326, "symmetry": "A′", "area_percent_of_strongest": 24, "kinetic_energy_and_motion": "O 84%, Mo 16%"}, {"frequency_cm-1": 327, "symmetry": "A″", "area_percent_of_strongest": 18, "kinetic_energy_and_motion": "O 86%"}, {"frequency_cm-1": 335, "symmetry": "A″", "area_percent_of_strongest": 15, "kinetic_energy_and_motion": "O 85%"}, {"frequency_cm-1": 344, "symmetry": "A″", "area_percent_of_strongest": 15, "kinetic_energy_and_motion": "O 80%, Mo 20%"}, {"frequency_cm-1": 345, "symmetry": "A′", "area_percent_of_strongest": 5, "kinetic_energy_and_motion": "O 86%"}, {"frequency_cm-1": 346, "symmetry": "A′", "area_percent_of_strongest": 26, "kinetic_energy_and_motion": "O 85%"}, {"frequency_cm-1": 353, "symmetry": "A′", "area_percent_of_strongest": 25, "kinetic_energy_and_motion": "O 84%, Mo 16%"}, {"frequency_cm-1": 381, "symmetry": "A′", "area_percent_of_strongest": 8, "kinetic_energy_and_motion": "Mo 64%, O 36%"}, {"frequency_cm-1": 411, "symmetry": "A″", "area_percent_of_strongest": "<1", "kinetic_energy_and_motion": "O 86%"}, {"frequency_cm-1": 414, "symmetry": "A′", "area_percent_of_strongest": "<1", "kinetic_energy_and_motion": "O 99%"}, {"frequency_cm-1": 414, "symmetry": "A″", "area_percent_of_strongest": "<1", "kinetic_energy_and_motion": "O 70%, Mo 30%"}, {"frequency_cm-1": 423, "symmetry": "A″", "area_percent_of_strongest": 2, "kinetic_energy_and_motion": "O 96%"}, {"frequency_cm-1": 428, "symmetry": "A′", "area_percent_of_strongest": "<1", "kinetic_energy_and_motion": "O 98%"}, {"frequency_cm-1": 438, "symmetry": "A″", "area_percent_of_strongest": "<1", "kinetic_energy_and_motion": "O 62%, Mo 38%"}, {"frequency_cm-1": 677, "symmetry": "A′", "area_percent_of_strongest": 24, "kinetic_energy_and_motion": "O 91%; stretches Mo–O"}, {"frequency_cm-1": 680, "symmetry": "A′", "area_percent_of_strongest": 60, "kinetic_energy_and_motion": "O 92%; stretches Mo–O"}, {"frequency_cm-1": 684, "symmetry": "A″", "area_percent_of_strongest": 69, "kinetic_energy_and_motion": "O 92%; stretches Mo–O"}, {"frequency_cm-1": 720, "symmetry": "A″", "area_percent_of_strongest": "<1", "kinetic_energy_and_motion": "O 91%; stretches Mo–O"}, {"frequency_cm-1": 773, "symmetry": "A″", "area_percent_of_strongest": 8, "kinetic_energy_and_motion": "O 91%; stretches Mo–O"}, {"frequency_cm-1": 796, "symmetry": "A′", "area_percent_of_strongest": 100, "kinetic_energy_and_motion": "O 90%; stretches Mo–O"}, {"frequency_cm-1": 837, "symmetry": "A″", "area_percent_of_strongest": 7, "kinetic_energy_and_motion": "O 81%, Mo 19%; stretches Mo–O"}, {"frequency_cm-1": 839, "symmetry": "A′", "area_percent_of_strongest": 18, "kinetic_energy_and_motion": "O 82%, Mo 18%; stretches Mo–O"}, {"frequency_cm-1": 850, "symmetry": "A′", "area_percent_of_strongest": 21, "kinetic_energy_and_motion": "O 83%, Mo 17%; stretches Mo–O"}, {"frequency_cm-1": 974, "symmetry": "A″", "area_percent_of_strongest": "<1", "kinetic_energy_and_motion": "O 92%; stretches Mo–O"}, {"frequency_cm-1": 1001, "symmetry": "A″", "area_percent_of_strongest": "<1", "kinetic_energy_and_motion": "O 95%; stretches Mo–O"}, {"frequency_cm-1": 1024, "symmetry": "A′", "area_percent_of_strongest": "<1", "kinetic_energy_and_motion": "O 98%; stretches Mo–O"}], "optical_modes_by_where_symmetry_allows_them": {"Raman and infrared": "22A′ + 23A″"}, "mean_electronic_permittivity": 5.26}, "measured": ["Measured on MoO3 (Pnma): electronic permittivity 5.7.", "Measured on MoO3 (Pnma): electronic permittivity 5.31."], "structure": {"cell": {"a": 5.341, "b": 5.375, "c": 9.215, "beta": 124.83}, "sites": [["Mo", "2a", 0, 0.2418, 0], ["Mo", "2a", 0.4997, 0.2448, 0.4857], ["O", "2a", 0.2611, 0.4668, 0.4858], ["O", "2a", 0.3242, 0.0316, 0.9849], ["O", "2a", 0.3841, 0.2579, 0.264], ["O", "2a", 0.7641, 0.2426, 0.7688], ["O", "2a", 0.8202, 0.4669, 0.0487], ["O", "2a", 0.8862, 0.0355, 0.5488]], "relaxed_in": "r²SCAN", "starting_structure": "a calculated one from the Materials Project"}, "ground_state": {"method": "r²SCAN", "program": "dft", "energy_above_hull_meV_per_atom": 15, "magnetic_order": "none"}, "notes_on_the_results": {"notes": ["The line at 684 cm⁻¹ is 69% as strong as the strongest, so the calculation's error could make them change places.", "In the vibration at 796 cm⁻¹, with the largest move of an atom taken as 0.1 Å, the first-order changes of length include 0.00 to +0.11 Å for Mo–O (1.75 to 1.77 Å long, and changing most at 1.76).", "For the three strongest lines, the sites with at least 15% of the kinetic energy are: O6 (30%), O3 (29%) and O5 (17%) in the A′ line at 796 cm⁻¹; O6 (28%), O5 (24%), O2 (19%) and O1 (18%) in the A″ line at 684 cm⁻¹; O6 (28%), O1 (22%), O3 (22%) and O4 (16%) in the A′ line at 680 cm⁻¹. An element's sites are numbered in the structure's order.", "With a least direct gap of only 2.69 eV in r²SCAN, the Raman strengths are rough, and in our test a gap of 1.2 eV gave ZnO the wrong strongest line. They grow fast as a gap narrows, so any error in the gap shows in them, and a laser of 2.33 eV that is near the real gap, or above it, gives other strengths, by resonance.", "The remaining notes are on the crystal's structure and ground state.", "The crystal's relaxation began in space group P1 with 16 atoms in the primitive cell, and ended within 0.03 Å of the higher symmetry of space group Pc.", "The crystal lies 15 meV per atom above another structure of this formula, one from the Materials Project in space group P2_1/c."]}, "run_times": {"this_property": ["r²SCAN DFPT Γ-point phonons, permittivity and Born charges with their ground state (16 atoms, 64 k-points, further k-points of its own for the field's response): 74 s on 16 vCPUs (AMD EPYC).", "r²SCAN DFPT Γ-point phonons with their ground state (16 atoms, 256 k-points): 3.5 min on 16 vCPUs (AMD EPYC).", "r²SCAN DFPT Raman tensors and χ⁽²⁾ with their ground state (16 atoms, 75 k-points, further k-points of its own for the field's response): 3.1 min on 16 vCPUs (AMD EPYC).", "Together these used 2.1 vCPU-hours."]}}